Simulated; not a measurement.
{"formula": "Ti6Sn2N", "space_group": "Fm-3m", "property": "Mössbauer parameters", "of": {"nucleus": "119Sn"}, "method": {"name": "r²SCAN", "program": "dft", "known_error": "In our tests its isomer shifts missed 27 measured ones by 0.12 mm/s on average, and its splittings were typically a quarter off, and too large for tin(II)."}, "notes": ["The parameters are for atoms at rest. Velocities are for the γ ray of 23.87 keV. The splitting has the sign of eQVzz, for the excited level's tabulated quadrupole moment Q of −132 mb (Stone, IAEA, INDC(NDS)-0833, 2021).", "The hyperfine field rests on the calculated magnetic order, leaves out its orbital and dipolar parts, and isn't given as a value. At Sb in Pd₂MnSb it was 15% too large (Phys. Rev. C 13, OSTI 7362589).", "The isomer shift is against CaSnO₃ or SnO₂, from the density at the nucleus by a straight line that is fitted to the measured shifts of 27 sites. How well it ranks similar crystals hasn't been tested.", "Spin–orbit coupling is left out, which can move the gradients at and beside Sn. In our tests it moved some heavy elements' by next to nothing, and Bi's in Bi₂Se₃ by over half.", "The gradients are those of the magnetic state, whose order, uneven filling of the orbitals or slight distortion can give a site a gradient or an asymmetry that the structure's symmetry forbids."], "caution": "The crystal's structure or ground state is in some doubt; see the notes after the results.", "structure": {"cell": {"a": 8.333}, "sites": [["Ti", "24e", 0.2544, 0, 0], ["Sn", "8c", 0.25, 0.25, 0.25], ["N", "4a", 0, 0, 0]], "relaxed_in": "r²SCAN", "starting_structure": "a calculated one from the Alexandria database"}, "values": {"sites": {"Sn": {"isomer_shift_mm_per_s": 1.49, "quadrupole_splitting_mm_per_s": 0.0, "Vzz_1e21_V_per_m2": 0.019, "asymmetry": 0, "Vzz_axis": "along ⟨100⟩", "contact_hyperfine_field_T": null}}}, "ground_state": {"method": "r²SCAN", "program": "dft", "energy_above_hull_meV_per_atom": 55, "magnetic_order": "antiferromagnetic", "kind_of_order_is_decided_in_this_method": false}, "notes_on_the_results": {"notes": ["At Sn the calculation gives a contact hyperfine field of zero.", "By Löwdin's projections, Sn's valence shell holds 1.36 s and 3.39 p electrons, of which the p orbital along the axis of Vzz holds 1.13 electrons, and the two across it 1.13 each on average. These counts move charge from anions to cations, so they compare only between sites with like neighbours, and to about 0.03 electron. In our tests an imbalance of under 0.2 electron followed the gradient poorly. In a few test crystals an s electron was worth about +3.6 mm/s of shift, and a p electron −0.4.", "The structure's symmetry would allow no gradient at Sn, but the magnetic order, or a distortion too slight to be shown, breaks that symmetry.", "The remaining notes are on the crystal's structure and ground state.", "The crystal's relaxation began in space group I4/mmm with 9 atoms in the primitive cell, and ended within 0.03 Å of the higher symmetry of space group Fm-3m.", "The crystal lies 55 meV per atom above another structure of this formula, one from OQMD in space group P-3m1.", "The magnetic order is undecided, since the lowest states are too close to rank with confidence. Only some starts reach its moments, and DFT often gives such a metal moments that the real one lacks, so this one's may not be real.", "In its magnetic order, a distortion shifts atoms by up to 0.01 Å, which is averaged out in the structure that is given."]}, "run_times": {"this_property": ["r²SCAN single point with electric field gradients, 2 runs (18 atoms, spin-polarised): 32 s (294 k-points) and 52 s (640 k-points) on 16 vCPUs (AMD EPYC).", "r²SCAN single point (18 atoms, 300 k-points, spin-polarised): 68 s on 16 vCPUs (AMD EPYC).", "Together these used 41 vCPU-minutes."]}}